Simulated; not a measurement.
{"formula": "Zr2FePtSb2", "space_group": "I-42d", "property": "elastic stiffness", "method": {"name": "r²SCAN, from the stresses under strains of about 1% with the atoms relaxed, at 0 K", "program": "dft", "known_error": "In our tests of r²SCAN on semiconductors and insulators without moments, the bulk modulus was typically 6% from the measured one (167 crystals), and the shear modulus 4%, mostly too high (57)."}, "notes": ["The constants are the independent ones, in Voigt's notation, with x along a and y in the plane of a and b.", "The first three moduli are a polycrystal's, as Hill's means of Reuss's and Voigt's bounds, and they give the sound speeds and the Debye temperature. The hydrostatic bulk modulus is a single crystal's, in the limit of zero pressure. The minimum conductivity is Cahill's estimate of what vibrations alone would carry in the same solid fully disordered, at high temperature, and isn't the crystal's.", "An elastically stable crystal can still have unstable vibrations.", "The values leave out spin–orbit coupling.", "The remaining notes are on the crystal's structure and ground state.", "The gap in r²SCAN is typically 20 to 30% too narrow, by our tests."], "values": {"bulk_modulus_GPa": 146, "shear_modulus_GPa": 72.3, "young_modulus_GPa": 186, "poisson_ratio": 0.29, "elastically_stable": true, "elastic_constants_GPa": {"C11": 249, "C12": 98.7, "C13": 91.6, "C33": 255, "C44": 70.2, "C66": 65.6}, "density_g_per_cm3": 9.28, "hydrostatic_bulk_modulus_GPa": 146, "bulk_modulus_bounds_GPa": [146, 146], "shear_modulus_bounds_GPa": [72.1, 72.5], "universal_anisotropy_index": 0.03, "bulk_over_shear_modulus": 2.02, "young_moduli_along_x_y_z_GPa": [195, 195, 206], "linear_compressibilities_along_x_y_z_per_TPa": [2.28, 2.28, 2.29], "longitudinal_sound_speed_km_per_s": 5.11, "transverse_sound_speed_km_per_s": 2.79, "mean_sound_speed_km_per_s": 3.11, "debye_temperature_K": 340, "minimum_lattice_thermal_conductivity_W_per_m_K": 0.8}, "structure": {"cell": {"a": 6.256, "c": 12.384}, "sites": [["Zr", "8d", 0.2398, 0.25, 0.125], ["Fe", "4a", 0, 0, 0], ["Pt", "4b", 0, 0, 0.5], ["Sb", "8d", 0.7682, 0.25, 0.125]], "relaxed_in": "r²SCAN", "starting_structure": "a calculated one from the Open Quantum Materials Database"}, "ground_state": {"method": "r²SCAN", "program": "dft", "energy_above_hull_meV_per_atom": 0, "magnetic_order": "none"}, "run_times": {"this_property": ["r²SCAN relaxation in a fixed cell for the elastic constants, 2 runs (12 atoms, 75 k-points, 4 steps): 17 to 29 s each on 16 vCPUs (AMD EPYC).", "r²SCAN relaxation in a fixed cell for the elastic constants, 2 runs (12 atoms, 75 k-points, 4 steps): 44 to 48 s each on 4 vCPUs (AMD EPYC).", "Together these used 18 vCPU-minutes."]}}